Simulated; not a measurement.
{"formula": "HfZrSi2", "space_group": "Pmc2_1", "property": "optical response and colour of a metal", "method": {"name": "r²SCAN", "program": "dft", "known_error": "In our tests on 21 metals, its reflectance near 633 nm missed the measured one by 4 percentage points in the median, but by 19 to 28 in copper, TiN and AuAl₂, and in an earlier test by 38 in VN."}, "notes": ["The spectrum is that of independent particles, without local fields or spin–orbit coupling. The free electrons' damping isn't calculated, but taken as 0.1 eV. The transitions between bands are smeared by 0.1 eV, and their lifetimes, which would smooth peaks and dips, are left out.", "A reflectance is a flat surface's at normal incidence, and the colour is that of its mirror reflection in daylight. They and ε are means over polarisations. The film is free-standing and has that mean ε, and the sunlight is AM1.5G. The sphere is far smaller than the wavelength, and a value for a range is a mean over photon energy.", "The lowest plasmon is taken as the first energy at which ε₁ rises through zero with an ε₂ under 2, or under 5 if that zero is sharp. The strongest peak of energy loss can lie far higher. Over 8 eV ε₁ often grazes zero, so the plasmon can be many eV wide, and another zero could have counted. Its energy hasn't been tested against measurement."], "values": {"unscreened_plasma_energy_of_free_electrons_eV": 2.87, "polarisation_of_plasmon_and_onset": "none, as they are those of the mean ε", "lowest_plasmon_eV": 18.45, "interband_onset_eV": null, "reflectance_percent": {"450 nm": 43, "550 nm": 48, "633 nm": 53, "650 nm": 53}, "permittivity_at_633_nm": {"ε1": 0.68, "ε2": 19}, "interband_ε2": {"0.5 eV": 62, "0.75 eV": 48, "1 eV": 39, "1.25 eV": 31, "1.5 eV": 27, "2 eV": 19, "3 eV": 14, "5 eV": 12}, "colour_CIELAB": {"L*": 75, "a*": 2, "b*": 5, "C*": 6}, "sunlight_absorbed_by_an_opaque_piece_percent": 45, "daylight_through_a_10_nm_film_percent": 27, "width_of_hyperbolic_range_eV": 0.0, "absorption_of_a_small_sphere_in_water_um2_per_um3": {"400 to 700 nm": 14, "700 to 1350 nm": 4.8}, "mean_interband_ε2_from_800_to_2500_nm": 40}, "structure": {"cell": {"a": 3.779, "b": 5.273, "c": 6.94}, "sites": [["Hf", "2a", 0, 0.1247, 0], ["Zr", "2b", 0.5, 0.3753, 0.3507], ["Si", "2a", 0, 0.3873, 0.6325], ["Si", "2b", 0.5, 0.111, 0.7185]], "relaxed_in": "r²SCAN", "starting_structure": "a calculated one from the Alexandria database"}, "ground_state": {"method": "r²SCAN", "program": "dft", "energy_above_hull_meV_per_atom": 2, "magnetic_order": "none"}, "notes_on_the_results": {"notes": ["The free electrons' plasma energy is 2.87 eV (2.9 along a, 2.8 along b and 2.9 along c). The mean ε₁ first rises through zero at 0.39 eV, but with an ε₂ of 77 that is too damped to count as a plasmon. The lowest zero that is sharp, or has little loss, is the plasmon at 18.45 eV.", "The mean ε₂ of the transitions between bands is already over 1 at 0.3 eV, the lowest energy that is looked at, so no onset is given. A clear window, in which it stays under 1 just above the plasmon, is looked for only where the plasmon lies under 5 eV.", "At 633 nm, by axis, ε is −0.34 + 19i along a, 1.2 + 20i along b and 1.2 + 19i along c.", "The absorption of a small sphere of it in water has no strong, clear peak between 0.5 and 5 eV, but rises to 41 μm² per μm³ by 5 eV. The sphere's plasmon needs ε₁ near −3.5 and a small ε₂.", "From 1.17 eV to 2.02 eV, ε₁ is negative for one polarisation and positive for another, and that is the widest of several such stretches. But to count as hyperbolic it has to be larger in size than ε₂ in both, and no such range is 0.05 eV wide. Within that stretch it comes nearest at 1.32 eV, where ε is −3.7 + 32i along a, 2.8 + 28i along b and 6.3 + 29i along c."]}, "run_times": {"this_property": ["r²SCAN single point with independent-particle optics (8 atoms, 432 k-points, 216-point k-mesh for the optics, 109 bands, k·p interpolation between the k-points): 87 s on 4 vCPUs (AMD EPYC)."]}}